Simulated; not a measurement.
{"formula": "DyNi4Cd", "space_group": "F-43m", "property": "plasma frequency and Fermi velocity", "method": {"name": "r²SCAN", "program": "Our DFT code and BoltzTraP2 26.3.1", "known_error": "In our tests on 28 metals, its plasma frequencies missed the measured ones by 13% in the median and were mostly too high, most of all in the magnets Fe and FeSn, at 1.7 and 2.6 times the measured."}, "notes": ["BoltzTraP2 interpolated the bands from 104 irreducible k-points. The sums over the Fermi surface are at 300 K, without spin–orbit coupling. The plasma frequency is Drude's, unscreened. All electrons are taken to have one mean free path λ, which isn't calculated. Correlations that make electrons heavier are left out.", "These are the figures of the magnetic order that is given, and can change much with that order.", "The remaining notes are on the crystal's structure and ground state.", "Dy is calculated as trivalent, with its 4f electrons held in the core, so their moment and levels are left out. Its PAW file is pslibrary's, regenerated with an added f projector that was set by agreement with VASP."], "caution": "The crystal's structure or ground state is in some doubt; see the notes after the results.", "structure": {"cell": {"a": 6.953}, "sites": [["Dy", "4a", 0, 0, 0], ["Ni", "16e", 0.6239, 0.6239, 0.6239], ["Cd", "4c", 0.25, 0.25, 0.25]], "relaxed_in": "r²SCAN", "starting_structure": "a calculated one from the Materials Project"}, "values": {"plasma_frequency_eV": 3.39, "rms_fermi_velocity_1e5_m_per_s": 3.53, "resistivity_times_mean_free_path_1e-16_ohm_m2": 16.0, "spin_polarisation_of_current_percent": -29}, "ground_state": {"method": "r²SCAN", "program": "our DFT code", "energy_above_hull_meV_per_atom": 0, "magnetic_order_without_4f_moments": "ferromagnetic", "kind_of_order_is_decided_in_this_method": false}, "notes_on_the_results": {"notes": ["The mean plasma frequency is 2.02 eV for the majority spin and 2.73 eV for the minority spin, which add in squares. In these sums the two spins have 0.18 and 0.32 states per eV and atom, with root-mean-square velocities of 3.53 and 3.53 × 10⁵ m/s. With one relaxation time, the current's spin polarisation is 29%, in favour of the minority spin.", "The remaining notes are on the crystal's structure and ground state.", "The magnetic order is undecided, since the lowest states are too close to rank with confidence. DFT often gives a metal weak moments, outside its 4f shells, that the real one lacks, so this one's may not be real."]}, "run_times": {"this_property": ["Our DFT code, r²SCAN single point with band energies, 2 runs (6 atoms, 1,024 k-points, spin-polarised): 21 s (bands at 45 k-points) and 32 s (bands at 104 k-points) on 4 vCPUs (AMD EPYC).", "Our DFT code, r²SCAN single point with band energies (6 atoms, 1,024 k-points, bands at 320 k-points, spin-polarised): 21 s on 16 vCPUs (AMD EPYC).", "BoltzTraP2, band interpolation and Boltzmann transport, 2 runs (6 atoms, 12 bands): 7 s (45 irreducible k-points) and 8 s (104 irreducible k-points) on 4 vCPUs (AMD EPYC).", "Together these used 10 vCPU-minutes."]}}